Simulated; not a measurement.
{"formula": "Li2EuSiS4", "space_group": "I-42m", "property": "Bader charges", "method": {"name": "r²SCAN, with Bader's analysis of the density", "program": "our DFT code", "known_error": "In our tests on over 100 crystals, our DFT code's and VASP's mean charges of an element differed by 0.01 e in the median, and by about 0.3 e at most, in perchlorates, where our DFT code's match a calculation with all the electrons."}, "notes": ["A Bader charge is not an oxidation state: in a salt it's usually smaller, and in an alloy it also counts how the atoms share the space.", "Our own script averages the atoms' charges, and gives any maximum of the density on a bond between two like atoms of a non-metal or metalloid to those atoms.", "The remaining notes are on the crystal's structure and ground state.", "r²SCAN can make the volume of a compound of divalent Eu 5% too small.", "r²SCAN puts europium's filled 4f states too high, so the real gap may be much wider than r²SCAN's.", "r²SCAN can choose the wrong magnetic order, or give one to a crystal that really has none."], "caution": "The crystal's structure or ground state is in some doubt; see the notes after the results.", "structure": {"cell": {"a": 6.477, "c": 7.636}, "sites": [["Li", "4d", 0, 0.5, 0.25], ["Eu", "2a", 0, 0, 0], ["Si", "2b", 0, 0, 0.5], ["S", "8i", 0.1914, 0.1914, 0.3416]], "relaxed_in": "r²SCAN", "starting_structure": "a calculated one, made by putting other elements into a structure from the Materials Project or the Crystallography Open Database and relaxing it with the learned potential PET-OMat"}, "values": {"mean_charges_e": {"Li": 0.89, "Eu": 1.53, "Si": 2.71, "S": -1.5}, "mean_basin_volumes_Å3": {"Li": 3.8, "Eu": 20.6, "Si": 5.5, "S": 31.6}}, "ground_state": {"method": "r²SCAN", "program": "our DFT code", "energy_above_hull_meV_per_atom": 0, "magnetic_order": "ferromagnetic", "kind_of_order_is_decided_in_this_method": false}, "notes_on_the_results": {"notes": ["The remaining notes are on the crystal's structure and ground state.", "The magnetic order is undecided, since the lowest states are too close to rank with confidence.", "The gap depends on the order: in r²SCAN and on the same k-points, another state, with opposed spins and no net moment, has a gap that is 0.10 eV wider."]}, "run_times": {"this_property": ["Our DFT code, r²SCAN single point with Bader charges (8 atoms, 256 k-points, spin-polarised): 42 s on 4 vCPUs (Intel Xeon)."]}}